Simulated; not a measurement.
{"formula": "Zr3Ni4As4", "space_group": "Pm", "property": "band gap", "method": {"name": "HSE06, without phonons or spin–orbit coupling", "program": "dft", "known_error": "In our tests HSE06 closed several narrow gaps, of up to 0.3 eV, and an optical one of 0.75 eV. A zero can also be false where the real crystal has a lower symmetry."}, "structure": {"cell": {"a": 6.445, "b": 3.821, "c": 7.204, "beta": 90.36}, "sites": [["Zr", "1a", 0, 0, 0], ["Zr", "1a", 0.4917, 0, 0.8632], ["Zr", "1b", 0.5374, 0.5, 0.4844], ["Ni", "1a", 0.3983, 0, 0.2367], ["Ni", "1a", 0.8749, 0, 0.6185], ["Ni", "1b", 0.1665, 0.5, 0.734], ["Ni", "1b", 0.6567, 0.5, 0.1164], ["As", "1a", 0.24, 0, 0.5464], ["As", "1a", 0.7772, 0, 0.3013], ["As", "1b", 0.2808, 0.5, 0.0742], ["As", "1b", 0.7891, 0.5, 0.7972]], "relaxed_in": "r²SCAN", "starting_structure": "a calculated one from the Open Quantum Materials Database"}, "values": {"band_gap_eV": 0.0}, "ground_state": {"method": "r²SCAN", "program": "dft", "energy_above_hull_meV_per_atom": 40, "band_gap_eV": 0.0, "magnetic_order": "none"}, "notes_on_the_results": {"notes": ["The valence and conduction bands overlap, by at least 0.55 eV."]}, "run_times": {"this_property": ["HSE06 single point with band energies (11 atoms, 105 k-points, bands at 14 k-points): 60 s on 16 vCPUs (AMD EPYC)."]}}